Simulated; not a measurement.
{"formula": "HoIr2", "space_group": "Fd-3m", "property": "relaxed structure and ground state", "method": {"name": "rVV10", "program": "VASP 6.6.1", "in_general": "The crystal is relaxed with density functional theory in VASP, a plane-wave PAW code, using rVV10, a nonlocal van der Waals functional, with spin. DFT starts from a learned potential's guess (PET-MAD or PET-OMat) where that lies near the starting structure, and from the starting structure too where the guess goes far. A few collinear magnetic orders are tried wherever a moment survives, and the relaxation keeps the starting symmetry unless such an order lowers it. All this is at 0 K, for perfectly ordered crystals, without zero-point energy, spin–orbit coupling or a Hubbard U. VASP gives the energies, forces and stresses, and our own optimiser moves the atoms and the cell, with the stress corrected for the finite cutoff.", "caveats": ["Holding 4f in the core can leave false steps in formation energy against La and Lu, which keep it in the valence. We haven't measured them in rVV10. A frozen 4f shell overstates the lanthanides' contraction. In our r²SCAN tests against measured cells, insulators' volumes were typically 2% too large with Pr or Nd and 1 to 2% too small with Dy to Tm, against 0.5% too large with Y, La or Lu.", "Our PAW files hold the 4f electrons of Ho in the core, as those of a trivalent ion, so its 4f moments and levels are left out unless a method treats that shell by name."]}, "notes": ["Ho is calculated as trivalent, with its 4f electrons held in the core, so their moment and levels are left out.", "Holding 4f in the core can leave false steps in formation energy against La and Lu, which keep it in the valence. We haven't measured them in rVV10. A frozen 4f shell overstates the lanthanides' contraction. In our r²SCAN tests against measured cells, insulators' volumes were typically 2% too large with Pr or Nd and 1 to 2% too small with Dy to Tm, against 0.5% too large with Y, La or Lu."], "values": {"volume_Å3_per_atom": 18.51, "density_g_per_cm3": 16.43, "formation_energy_eV_per_atom": -0.816, "band_gap_eV": 0.0, "magnetic_order_without_4f_moments": "none"}, "structure": {"origin_choice": 2, "cell": {"a": 7.631}, "sites": [["Ho", "8a", 0.125, 0.125, 0.125], ["Ir", "16d", 0.5, 0.5, 0.5]], "relaxed_in": "rVV10", "starting_structure": "a measured one from the Crystallography Open Database", "before_relaxation": {"space_group": "Fd-3m", "origin_choice": 2, "cell": {"a": 7.503}, "sites": [["Ho", "8a", 0.125, 0.125, 0.125], ["Ir", "16d", 0.5, 0.5, 0.5]]}}, "measured": ["Measured at an unlisted temperature: a = 7.503 Å (Felcher and Koehler, Physical Review 131, 1518, 1963; COD 1523599). The relaxed volume is 5.2% larger."], "notes_on_the_results": {"notes": ["Relaxed HoIr₂: space group Fd-3m, 6 atoms in the primitive cell, 18.51 Å³ per atom, 16.43 g/cm³", "Neighbours: Ho has 12 Ir at 3.16 Å and 4 Ho at 3.30 Å. Ir has 6 Ir at 2.70 Å and 6 Ho at 3.16 Å [icosahedron].", "Formation energy: −0.816 eV per atom, from hcp Ho (space group P6_3/mmc) and fcc Ir (space group Fm-3m).", "Magnetism: no moments. No lower state came from starting with parallel or opposed spins. Ho's 4f moment is left out, since its 4f electrons are held in the core.", "Band gap (rVV10): none, so it is a metal. The density of states at the Fermi level, averaged over about 0.1 eV, is 0.57 per eV per atom."]}, "run_times": {"this_calculation": ["VASP, rVV10 single point, 9 runs (6 atoms): from 17 s (6×6×6 k-mesh, light settings) to 65 s (6×6×6 k-mesh, spin-polarised, light settings) on 16 vCPUs, summing to 6.3 min.", "The learned potential PET-OMat, finite-difference Hessian to precondition DFT's relaxation (6 atoms): 12 s on 4 vCPUs (Intel Xeon).", "VASP, rVV10 relaxation (6 atoms, 6×6×6 k-mesh, 3 steps): 89 s on 16 vCPUs (Intel Xeon).", "VASP, rVV10 single point with band energies (6 atoms, 432 k-points, bands at 45 k-points): 51 s on 16 vCPUs (Intel Xeon).", "Together these used 2.3 vCPU-hours."]}}